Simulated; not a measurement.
{"series": "A film of tetragonal (P4mm) BaTiO₃ (001), 17 cation planes thick, at the polar bulk's lattice, between TiC(001) electrodes", "what_changes": "the film's endings", "about": "These values are gathered from the members' own records, and the series may have further members that aren't given here. A pair of members is compared in the methods that have both. The methods disagree on it if two put it in opposite orders, each by more than any stated margin, and it's otherwise too close to tell if one is within that margin. Signs are counted likewise. A percentage is null where the mean size is within the margin. Agreement between methods doesn't show that they're right.", "quantities": [{"quantity": "the electron barrier with the polarisation pointing away from the electrode, where HSE06 was also run in the whole stack, in eV", "methods_and_checks": ["Each is a shorted, periodic stack at 0 K, relaxed in r²SCAN+rVV10 in VASP from one domain, with interfaces that the learned potential PET-MAD proposed. The other methods are single points on that structure. The electrodes are strained onto the film, by amounts and in cells that can differ between members. An alloy is one ordered arrangement. A stack with an electrode of pure Fe, Co or Ni has collinear spin, and any other has no spin, even if it's magnetic. A barrier is the distance from the Fermi level to the film's band edge, extrapolated to its outermost cations along the straight line of the electrostatic potential at its middle's atoms, whose slope is the field. In a polar (001) fluorite that line is fitted with a tail from each face, which falls to 31% a plane, so its field is the one that the middle would have without the faces' distortions. The values with HSE06's edges are r²SCAN+rVV10's, moved by HSE06's shift of the edge in the film's bulk, so for one bulk their changes are r²SCAN+rVV10's own. These ideal interfaces miss our marks against measured ones, which are rough, oxidised and full of defects. Our 52 barriers with HSE06's edges are a mean of 0.6 eV (28%) off, counting three that we couldn't calculate as wholly wrong, and their changes between electrodes 0.47 eV (94%), with 71% of signs right. In GaN the Fermi level always came out too near the valence band, by up to 1.2 eV. In our own tests, HSE06 in the whole stack differed from its edges alone by a mean of 0.15 eV, and by up to 0.7 (25%). An electrode twice as thick moved two stacks' barriers by up to 0.07 eV (3%), and Quantum ESPRESSO matched VASP's PBEsol barriers to a mean of 0.01 eV (under 1%). Faces of nearly the same energy can have very different barriers, and the search can miss a lower one. Between HfO₂, Hf₀.₅Zr₀.₅O₂ and ZrO₂ on one electrode, beyond the usual shift between those films, 30% of the barriers differed by over 0.25 eV (14% of their mean), and the worst by 2.5 eV, which can reverse the change on switching. So such a difference may come from the face that was found, and not from the film or electrode."]}, {"quantity": "the electron barrier with the polarisation pointing towards the electrode, where HSE06 was also run in the whole stack, in eV", "methods_and_checks": ["Each is a shorted, periodic stack at 0 K, relaxed in r²SCAN+rVV10 in VASP from one domain, with interfaces that the learned potential PET-MAD proposed. The other methods are single points on that structure. The electrodes are strained onto the film, by amounts and in cells that can differ between members. An alloy is one ordered arrangement. A stack with an electrode of pure Fe, Co or Ni has collinear spin, and any other has no spin, even if it's magnetic. A barrier is the distance from the Fermi level to the film's band edge, extrapolated to its outermost cations along the straight line of the electrostatic potential at its middle's atoms, whose slope is the field. In a polar (001) fluorite that line is fitted with a tail from each face, which falls to 31% a plane, so its field is the one that the middle would have without the faces' distortions. The values with HSE06's edges are r²SCAN+rVV10's, moved by HSE06's shift of the edge in the film's bulk, so for one bulk their changes are r²SCAN+rVV10's own. These ideal interfaces miss our marks against measured ones, which are rough, oxidised and full of defects. Our 52 barriers with HSE06's edges are a mean of 0.6 eV (28%) off, counting three that we couldn't calculate as wholly wrong, and their changes between electrodes 0.47 eV (94%), with 71% of signs right. In GaN the Fermi level always came out too near the valence band, by up to 1.2 eV. In our own tests, HSE06 in the whole stack differed from its edges alone by a mean of 0.15 eV, and by up to 0.7 (25%). An electrode twice as thick moved two stacks' barriers by up to 0.07 eV (3%), and Quantum ESPRESSO matched VASP's PBEsol barriers to a mean of 0.01 eV (under 1%). Faces of nearly the same energy can have very different barriers, and the search can miss a lower one. Between HfO₂, Hf₀.₅Zr₀.₅O₂ and ZrO₂ on one electrode, beyond the usual shift between those films, 30% of the barriers differed by over 0.25 eV (14% of their mean), and the worst by 2.5 eV, which can reverse the change on switching. So such a difference may come from the face that was found, and not from the film or electrode."]}, {"quantity": "the electron barrier at the top electrode, with the polarisation pointing towards it, with HSE06's band edges, in eV", "methods_and_checks": ["Each is a shorted, periodic stack at 0 K, relaxed in r²SCAN+rVV10 in VASP from one domain, with interfaces that the learned potential PET-MAD proposed. The other methods are single points on that structure. The electrodes are strained onto the film, by amounts and in cells that can differ between members. An alloy is one ordered arrangement. A stack with an electrode of pure Fe, Co or Ni has collinear spin, and any other has no spin, even if it's magnetic. A barrier is the distance from the Fermi level to the film's band edge, extrapolated to its outermost cations along the straight line of the electrostatic potential at its middle's atoms, whose slope is the field. In a polar (001) fluorite that line is fitted with a tail from each face, which falls to 31% a plane, so its field is the one that the middle would have without the faces' distortions. The values with HSE06's edges are r²SCAN+rVV10's, moved by HSE06's shift of the edge in the film's bulk, so for one bulk their changes are r²SCAN+rVV10's own. These ideal interfaces miss our marks against measured ones, which are rough, oxidised and full of defects. Our 52 barriers with HSE06's edges are a mean of 0.6 eV (28%) off, counting three that we couldn't calculate as wholly wrong, and their changes between electrodes 0.47 eV (94%), with 71% of signs right. In GaN the Fermi level always came out too near the valence band, by up to 1.2 eV. In our own tests, HSE06 in the whole stack differed from its edges alone by a mean of 0.15 eV, and by up to 0.7 (25%). An electrode twice as thick moved two stacks' barriers by up to 0.07 eV (3%), and Quantum ESPRESSO matched VASP's PBEsol barriers to a mean of 0.01 eV (under 1%). Faces of nearly the same energy can have very different barriers, and the search can miss a lower one. Between HfO₂, Hf₀.₅Zr₀.₅O₂ and ZrO₂ on one electrode, beyond the usual shift between those films, 30% of the barriers differed by over 0.25 eV (14% of their mean), and the worst by 2.5 eV, which can reverse the change on switching. So such a difference may come from the face that was found, and not from the film or electrode."]}, {"quantity": "the electron barrier at the top electrode, with the polarisation pointing towards it, in eV", "methods_and_checks": ["Each is a shorted, periodic stack at 0 K, relaxed in r²SCAN+rVV10 in VASP from one domain, with interfaces that the learned potential PET-MAD proposed. The other methods are single points on that structure. The electrodes are strained onto the film, by amounts and in cells that can differ between members. An alloy is one ordered arrangement. A stack with an electrode of pure Fe, Co or Ni has collinear spin, and any other has no spin, even if it's magnetic. A barrier is the distance from the Fermi level to the film's band edge, extrapolated to its outermost cations along the straight line of the electrostatic potential at its middle's atoms, whose slope is the field. In a polar (001) fluorite that line is fitted with a tail from each face, which falls to 31% a plane, so its field is the one that the middle would have without the faces' distortions. These ideal interfaces miss our marks against measured ones, which are rough, oxidised and full of defects. Our 52 barriers with HSE06's edges are a mean of 0.6 eV (28%) off, counting three that we couldn't calculate as wholly wrong, and their changes between electrodes 0.47 eV (94%), with 71% of signs right. In GaN the Fermi level always came out too near the valence band, by up to 1.2 eV. In our own tests, HSE06 in the whole stack differed from its edges alone by a mean of 0.15 eV, and by up to 0.7 (25%). An electrode twice as thick moved two stacks' barriers by up to 0.07 eV (3%), and Quantum ESPRESSO matched VASP's PBEsol barriers to a mean of 0.01 eV (under 1%). Faces of nearly the same energy can have very different barriers, and the search can miss a lower one. Between HfO₂, Hf₀.₅Zr₀.₅O₂ and ZrO₂ on one electrode, beyond the usual shift between those films, 30% of the barriers differed by over 0.25 eV (14% of their mean), and the worst by 2.5 eV, which can reverse the change on switching. So such a difference may come from the face that was found, and not from the film or electrode."], "members": [{"member": "ending in BaO", "note": "It has doubts on the k-mesh. ", "r²SCAN+rVV10": 0.1, "PBEsol": 0.01, "LDA": -0.01, "RPBE": 0.03, "TASK": 0.13}, {"member": "ending in TiO₂", "note": "It has doubts on the k-mesh. ", "r²SCAN+rVV10": -0.14, "PBEsol": -0.17, "RPBE": -0.16, "TASK": -0.11}]}, {"quantity": "the electron barrier at the top electrode, with the polarisation pointing away from it, with HSE06's band edges, in eV", "methods_and_checks": ["Each is a shorted, periodic stack at 0 K, relaxed in r²SCAN+rVV10 in VASP from one domain, with interfaces that the learned potential PET-MAD proposed. The other methods are single points on that structure. The electrodes are strained onto the film, by amounts and in cells that can differ between members. An alloy is one ordered arrangement. A stack with an electrode of pure Fe, Co or Ni has collinear spin, and any other has no spin, even if it's magnetic. A barrier is the distance from the Fermi level to the film's band edge, extrapolated to its outermost cations along the straight line of the electrostatic potential at its middle's atoms, whose slope is the field. In a polar (001) fluorite that line is fitted with a tail from each face, which falls to 31% a plane, so its field is the one that the middle would have without the faces' distortions. The values with HSE06's edges are r²SCAN+rVV10's, moved by HSE06's shift of the edge in the film's bulk, so for one bulk their changes are r²SCAN+rVV10's own. These ideal interfaces miss our marks against measured ones, which are rough, oxidised and full of defects. Our 52 barriers with HSE06's edges are a mean of 0.6 eV (28%) off, counting three that we couldn't calculate as wholly wrong, and their changes between electrodes 0.47 eV (94%), with 71% of signs right. In GaN the Fermi level always came out too near the valence band, by up to 1.2 eV. In our own tests, HSE06 in the whole stack differed from its edges alone by a mean of 0.15 eV, and by up to 0.7 (25%). An electrode twice as thick moved two stacks' barriers by up to 0.07 eV (3%), and Quantum ESPRESSO matched VASP's PBEsol barriers to a mean of 0.01 eV (under 1%). Faces of nearly the same energy can have very different barriers, and the search can miss a lower one. Between HfO₂, Hf₀.₅Zr₀.₅O₂ and ZrO₂ on one electrode, beyond the usual shift between those films, 30% of the barriers differed by over 0.25 eV (14% of their mean), and the worst by 2.5 eV, which can reverse the change on switching. So such a difference may come from the face that was found, and not from the film or electrode."]}, {"quantity": "the electron barrier at the top electrode, with the polarisation pointing away from it, in eV", "methods_and_checks": ["Each is a shorted, periodic stack at 0 K, relaxed in r²SCAN+rVV10 in VASP from one domain, with interfaces that the learned potential PET-MAD proposed. The other methods are single points on that structure. The electrodes are strained onto the film, by amounts and in cells that can differ between members. An alloy is one ordered arrangement. A stack with an electrode of pure Fe, Co or Ni has collinear spin, and any other has no spin, even if it's magnetic. A barrier is the distance from the Fermi level to the film's band edge, extrapolated to its outermost cations along the straight line of the electrostatic potential at its middle's atoms, whose slope is the field. In a polar (001) fluorite that line is fitted with a tail from each face, which falls to 31% a plane, so its field is the one that the middle would have without the faces' distortions. These ideal interfaces miss our marks against measured ones, which are rough, oxidised and full of defects. Our 52 barriers with HSE06's edges are a mean of 0.6 eV (28%) off, counting three that we couldn't calculate as wholly wrong, and their changes between electrodes 0.47 eV (94%), with 71% of signs right. In GaN the Fermi level always came out too near the valence band, by up to 1.2 eV. In our own tests, HSE06 in the whole stack differed from its edges alone by a mean of 0.15 eV, and by up to 0.7 (25%). An electrode twice as thick moved two stacks' barriers by up to 0.07 eV (3%), and Quantum ESPRESSO matched VASP's PBEsol barriers to a mean of 0.01 eV (under 1%). Faces of nearly the same energy can have very different barriers, and the search can miss a lower one. Between HfO₂, Hf₀.₅Zr₀.₅O₂ and ZrO₂ on one electrode, beyond the usual shift between those films, 30% of the barriers differed by over 0.25 eV (14% of their mean), and the worst by 2.5 eV, which can reverse the change on switching. So such a difference may come from the face that was found, and not from the film or electrode."], "members": [{"member": "ending in BaO", "note": "It has doubts on the k-mesh. ", "RPBE": -0.19, "TASK": -0.19}, {"member": "ending in TiO₂", "note": "It has doubts on the k-mesh. ", "r²SCAN+rVV10": 0.63, "PBEsol": 0.55, "LDA": 0.52, "RPBE": 0.58, "TASK": 0.79}]}, {"quantity": "the upward polarisation in the film's middle, as a share of the bulk's at the same strain, after relaxing from the upward state", "methods_and_checks": ["Each is a shorted, periodic stack at 0 K, relaxed in r²SCAN+rVV10 in VASP from one domain, with interfaces that the learned potential PET-MAD proposed. The other methods are single points on that structure. The electrodes are strained onto the film, by amounts and in cells that can differ between members. An alloy is one ordered arrangement. A stack with an electrode of pure Fe, Co or Ni has collinear spin, and any other has no spin, even if it's magnetic. The barriers' changes on switching also miss our mark. Eight are a mean of 0.7 eV (130%) from measured ones, which is worse than guessing no change. SrRuO₃'s screening length on BaTiO₃ is 2.1 and 3.4 times two measured ones. An electrode twice as thick moved two stacks' changes by 0.05 eV (14 and 10%). Faces of nearly the same energy can have very different barriers, and the search can miss a lower one. Between HfO₂, Hf₀.₅Zr₀.₅O₂ and ZrO₂ on one electrode, beyond the usual shift between those films, 30% of the barriers differed by over 0.25 eV (14% of their mean), and the worst by 2.5 eV, which can reverse the change on switching. So such a difference may come from the face that was found, and not from the film or electrode."], "members": [{"member": "ending in BaO", "note": "It has doubts on the k-mesh. ", "r²SCAN+rVV10": 1.05}, {"member": "ending in TiO₂", "note": "It has doubts on the k-mesh. ", "r²SCAN+rVV10": 0.65}]}, {"quantity": "the top electrode's electron barrier with the polarisation pointing away from it, less that with it pointing towards it, in eV", "methods_and_checks": ["Each is a shorted, periodic stack at 0 K, relaxed in r²SCAN+rVV10 in VASP from one domain, with interfaces that the learned potential PET-MAD proposed. The other methods are single points on that structure. The electrodes are strained onto the film, by amounts and in cells that can differ between members. An alloy is one ordered arrangement. A stack with an electrode of pure Fe, Co or Ni has collinear spin, and any other has no spin, even if it's magnetic. A barrier is the distance from the Fermi level to the film's band edge, extrapolated to its outermost cations along the straight line of the electrostatic potential at its middle's atoms, whose slope is the field. In a polar (001) fluorite that line is fitted with a tail from each face, which falls to 31% a plane, so its field is the one that the middle would have without the faces' distortions. A cubic electrode on a perovskite starts from one registry in both polarities, and otherwise each polarity has its own lowest interfaces. A change in their bonding can outweigh the imperfect screening, and reverse the sign. The barriers' changes on switching also miss our mark. Eight are a mean of 0.7 eV (130%) from measured ones, which is worse than guessing no change. SrRuO₃'s screening length on BaTiO₃ is 2.1 and 3.4 times two measured ones. An electrode twice as thick moved two stacks' changes by 0.05 eV (14 and 10%). Faces of nearly the same energy can have very different barriers, and the search can miss a lower one. Between HfO₂, Hf₀.₅Zr₀.₅O₂ and ZrO₂ on one electrode, beyond the usual shift between those films, 30% of the barriers differed by over 0.25 eV (14% of their mean), and the worst by 2.5 eV, which can reverse the change on switching. So such a difference may come from the face that was found, and not from the film or electrode."]}, {"quantity": "the top electrode's effective screening length, in Å", "methods_and_checks": ["Each is a shorted, periodic stack at 0 K, relaxed in r²SCAN+rVV10 in VASP from one domain, with interfaces that the learned potential PET-MAD proposed. The other methods are single points on that structure. The electrodes are strained onto the film, by amounts and in cells that can differ between members. An alloy is one ordered arrangement. A stack with an electrode of pure Fe, Co or Ni has collinear spin, and any other has no spin, even if it's magnetic. A barrier is the distance from the Fermi level to the film's band edge, extrapolated to its outermost cations along the straight line of the electrostatic potential at its middle's atoms, whose slope is the field. In a polar (001) fluorite that line is fitted with a tail from each face, which falls to 31% a plane, so its field is the one that the middle would have without the faces' distortions. The effective screening length is ε₀ times the barrier's change on switching, over the displacement field's. A cubic electrode on a perovskite starts from one registry in both polarities, and otherwise each polarity has its own lowest interfaces. A change in their bonding can outweigh the imperfect screening, and reverse the sign. The barriers' changes on switching also miss our mark. Eight are a mean of 0.7 eV (130%) from measured ones, which is worse than guessing no change. SrRuO₃'s screening length on BaTiO₃ is 2.1 and 3.4 times two measured ones. An electrode twice as thick moved two stacks' changes by 0.05 eV (14 and 10%). Faces of nearly the same energy can have very different barriers, and the search can miss a lower one. Between HfO₂, Hf₀.₅Zr₀.₅O₂ and ZrO₂ on one electrode, beyond the usual shift between those films, 30% of the barriers differed by over 0.25 eV (14% of their mean), and the worst by 2.5 eV, which can reverse the change on switching. So such a difference may come from the face that was found, and not from the film or electrode."]}, {"quantity": "the field along the polarisation, in MV/cm", "methods_and_checks": ["Each is a shorted, periodic stack at 0 K, relaxed in r²SCAN+rVV10 in VASP from one domain, with interfaces that the learned potential PET-MAD proposed. The other methods are single points on that structure. The electrodes are strained onto the film, by amounts and in cells that can differ between members. An alloy is one ordered arrangement. A stack with an electrode of pure Fe, Co or Ni has collinear spin, and any other has no spin, even if it's magnetic. A barrier is the distance from the Fermi level to the film's band edge, extrapolated to its outermost cations along the straight line of the electrostatic potential at its middle's atoms, whose slope is the field. In a polar (001) fluorite that line is fitted with a tail from each face, which falls to 31% a plane, so its field is the one that the middle would have without the faces' distortions. A cubic electrode on a perovskite starts from one registry in both polarities, and otherwise each polarity has its own lowest interfaces. A change in their bonding can outweigh the imperfect screening, and reverse the sign. The barriers' changes on switching also miss our mark. Eight are a mean of 0.7 eV (130%) from measured ones, which is worse than guessing no change. SrRuO₃'s screening length on BaTiO₃ is 2.1 and 3.4 times two measured ones. An electrode twice as thick moved two stacks' changes by 0.05 eV (14 and 10%). Faces of nearly the same energy can have very different barriers, and the search can miss a lower one. Between HfO₂, Hf₀.₅Zr₀.₅O₂ and ZrO₂ on one electrode, beyond the usual shift between those films, 30% of the barriers differed by over 0.25 eV (14% of their mean), and the worst by 2.5 eV, which can reverse the change on switching. So such a difference may come from the face that was found, and not from the film or electrode."]}]}